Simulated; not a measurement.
{"material": "CaPt2Ge2", "structure_type": "space group P4/nmm", "space_group": "P4/nmm (129)", "method": "Plane-wave PAW DFT, on a perfect, fully ordered crystal. r²SCAN, PBEsol and RPBE each relaxed it at 0 K within its space group, and searched its primitive cell for a lower electronic or magnetic state. Each keeps its own lattice. The main method is r²SCAN, whose lattice and moments any further method takes, with no such search. Spin–orbit coupling is left out unless it's named. The linearised Boltzmann equation was solved with harmonic phonons and their couplings from density-functional perturbation theory. It leaves out thermal expansion, anharmonicity, defects, and scattering by other electrons or by spins. A mean resistivity is that of the mean conductivity. A mean free path is the Fermi surface's ρλ over the resistivity, unless it's weighted by the current.", "lab_check": "This method missed its lab check. At room temperature the main method differed from the measured phonon-limited resistivities of 10 compounds by a factor of 1.6 on average (7 too low). Studies of one compound can differ by 70%. It differed from 16 less certain values, most of which include defects' resistance, by a factor of 1.9 on average (15 too low).", "conventional_cell_by_method": {"r²SCAN": {"a_A": 4.2995, "c_A": 10.157}, "PBEsol": {"a_A": 4.2557, "c_A": 10.2167}, "RPBE": {"a_A": 4.3862, "c_A": 10.3048}}, "primitive_cell_in_r²SCAN": {"vectors_A": [[4.2995, 0.0, 0.0], [0.0, 4.2995, 0.0], [0.0, 0.0, 10.157]], "fractional_sites": [["Ca", 0.5, 0.0, 0.2522], ["Ca", 0.0, 0.5, 0.7478], ["Pt", 0.0, 0.0, 0.0], ["Pt", 0.5, 0.5, 0.0], ["Pt", 0.5, 0.0, 0.6275], ["Pt", 0.0, 0.5, 0.3725], ["Ge", 0.0, 0.0, 0.5], ["Ge", 0.5, 0.5, 0.5], ["Ge", 0.5, 0.0, 0.8697], ["Ge", 0.0, 0.5, 0.1303]]}, "doubts": ["Some of these results are doubtful; see the notes after them."], "no_result_at_295_K": {"r²SCAN": "Its harmonic phonons have imaginary modes, of up to 5.2i meV, beside which the resistivity has no converged value. With any such modes left out, the bulk's mean came to 72.8 µΩ cm at 295 K, which may be far off.", "PBEsol": "Its harmonic phonons have imaginary modes, of up to 4.8i meV, beside which the resistivity has no converged value. With any such modes left out, the bulk's mean came to 46.9 µΩ cm at 295 K, which may be far off.", "RPBE": "Its harmonic phonons have imaginary modes, of up to 4.8i meV, beside which the resistivity has no converged value. With any such modes left out, the bulk's mean came to 66.4 µΩ cm at 295 K, which may be far off.", "r²SCAN with spin–orbit coupling": "Its harmonic phonons have imaginary modes, of up to 4.9i meV, beside which the resistivity has no converged value. With any such modes left out, the bulk's mean came to 99.8 µΩ cm at 295 K, which may be far off."}, "no_result_at_373_K": {"r²SCAN": "Its harmonic phonons have imaginary modes, of up to 5.1i meV, beside which the resistivity has no converged value. With any such modes left out, the bulk's mean came to 93.1 µΩ cm at 373 K, which may be far off.", "PBEsol": "Its harmonic phonons have imaginary modes, of up to 4.8i meV, beside which the resistivity has no converged value. With any such modes left out, the bulk's mean came to 59 µΩ cm at 373 K, which may be far off.", "RPBE": "Its harmonic phonons have imaginary modes, of up to 4.7i meV, beside which the resistivity has no converged value. With any such modes left out, the bulk's mean came to 83.5 µΩ cm at 373 K, which may be far off.", "r²SCAN with spin–orbit coupling": "Its harmonic phonons have imaginary modes, of up to 4.8i meV, beside which the resistivity has no converged value. With any such modes left out, the bulk's mean came to 124 µΩ cm at 373 K, which may be far off."}, "no_result_at_673_K": {"r²SCAN": "Its harmonic phonons have imaginary modes, of up to 5i meV, beside which the resistivity has no converged value. With any such modes left out, the bulk's mean came to 163 µΩ cm at 673 K, which may be far off.", "PBEsol": "Its harmonic phonons have imaginary modes, of up to 4.5i meV, beside which the resistivity has no converged value. With any such modes left out, the bulk's mean came to 105 µΩ cm at 673 K, which may be far off.", "RPBE": "Its harmonic phonons have imaginary modes, of up to 4.5i meV, beside which the resistivity has no converged value. With any such modes left out, the bulk's mean came to 158 µΩ cm at 673 K, which may be far off.", "r²SCAN with spin–orbit coupling": "Its harmonic phonons have imaginary modes, of up to 4.7i meV, beside which the resistivity has no converged value. With any such modes left out, the bulk's mean came to 209 µΩ cm at 673 K, which may be far off."}, "notes_on_the_results": {"doubts": ["In r²SCAN, RPBE and r²SCAN with spin–orbit coupling the program warned that its phonons hadn't converged with their meshes.", "Its lattice has imaginary harmonic phonons at 295 K in r²SCAN, PBEsol, RPBE and r²SCAN with spin–orbit coupling, of up to 5.2i meV. Whether the real crystal keeps this structure wasn't calculated."]}, "run_times": ["r²SCAN relaxation of the crystal, with a search for lower electronic states, in the DFT code (10 atoms): 90 s on 32 vCPUs (AMD EPYC).", "PBEsol relaxation of the crystal, with a search for lower electronic states, in the DFT code (10 atoms): 46 s on 32 vCPUs (AMD EPYC).", "RPBE relaxation of the crystal, with a search for lower electronic states, in the DFT code (10 atoms): 111 s on 32 vCPUs (Intel Xeon).", "r²SCAN phonons and phonon-limited resistivity, in the DFT code, 2 runs (10 atoms): 3,125 to 3,513 s each on 32 vCPUs (AMD EPYC 9755).", "PBEsol phonons and phonon-limited resistivity, in the DFT code, 2 runs (10 atoms): 1,342 to 2,196 s each on 32 vCPUs (AMD EPYC 9755).", "RPBE phonons and phonon-limited resistivity, in the DFT code, 2 runs (10 atoms): 1,176 to 1,609 s each on 32 vCPUs (AMD EPYC 9755).", "r²SCAN with spin–orbit coupling phonons and phonon-limited resistivity, in the DFT code, 2 runs (10 atoms): 19,253 to 27,200 s each on 32 vCPUs (AMD EPYC, Intel Xeon).", "r²SCAN phonons and phonon-limited resistivity, in the DFT code (10 atoms): 471 s on one H100."]}